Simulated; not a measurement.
{"formula": "Ba2Ni3", "space_group": "P-3m1", "property": "magnetocrystalline anisotropy and orbital moments", "method": {"name": "r²SCAN with spin–orbit coupling, in the projected form, by second variation, summed by tetrahedra", "program": "dft", "known_error": "On 20 ferromagnetic metals in our tests, given their measured structures and orders, it had the measured easy direction for 16 and the anisotropy constant within a factor of two for 10, but another order can reverse its sign. r²SCAN has no unique form for spins that can tilt. On 60 random magnets with small cells, in the DFT code but with smearing, older PAW data and coarser k-meshes, the spin–orbit part in its multicollinear form, which we trust less, differed from the projected form's by a median of 21%, and had the other sign for 6. In the projected form, second variation came within 10% of self-consistent runs for 56 of the 58 of those that had both."}, "notes": ["The anisotropy is for 0 K, and includes the dipolar energy. We haven't tested the orbital moments against measurements.", "An element's sites are numbered as they come in the structure."], "caution": "The crystal's structure or ground state is in some doubt; see the notes after the results.", "structure": {"cell": {"a": 4.142, "c": 9.151}, "sites": [["Ba", "2d", "1/3", "2/3", 0.2684], ["Ni", "1a", 0, 0, 0], ["Ni", "2d", "1/3", "2/3", 0.9695]], "relaxed_in": "r²SCAN+rVV10", "starting_structure": "a calculated one from the Open Quantum Materials Database"}, "values": {"anisotropy_constant_MJ_per_m3": 0.023, "anisotropy_energy_meV_per_magnetic_atom": 0.0064, "easy_axis": "c", "direction_is_clear_of_the_k_point_error": false, "orbital_moments_μB": {"spins along c": {"Ni1": 0.043, "Ni2": 0.021}, "spins along a": {"Ni1": 0.03, "Ni2": 0.014}}}, "ground_state": {"method": "r²SCAN+rVV10", "program": "dft", "energy_above_hull_meV_per_atom": null, "magnetic_order": "ferromagnetic", "kind_of_order_is_decided_in_this_method": false}, "notes_on_the_results": {"notes": ["Spin–orbit coupling is added to the collinear state by second variation. In r²SCAN the spin moments within atomic spheres are Ni1 0.43, Ni2 0.23 μB.", "The easy axis comes out as c. Spins at right angles to it, along a, cost 0.0064 meV per magnetic atom more, so K = 0.0225 MJ/m³, to within about 0.0152 from the k-points and how they are summed. K is too near its error, so which direction is easier isn't settled.", "In meV per magnetic atom, the energy along a less that along c is made of +0.0067 from spin–orbit coupling in second variation with smearing, +0.0015 from removing the smearing and −0.0019 from the dipolar fields between the atoms (without a sample's shape). Half the change in each element's spin–orbit energy is Ba −0.0055, Ni +0.0118. That splits what two elements cause together equally between them, and would add up to the first part if second order were exact.", "Orbital moments are means over a site's atoms, projected on orthogonalised (Löwdin) atomic orbitals, in second variation, and positive where parallel to the atom's spin.", "The dipolar part is summed over the spin density of the run without spin–orbit coupling. It leaves out each atom's field on itself, taking an atom to be all the points that lie nearest to it. With touching spheres as the atoms, it would be −0.0020 meV per magnetic atom, in place of −0.0019.", "In its projected form, r²SCAN sees the spin density only along the direction that is being tested, so a tilt of the spins away from that direction has no exchange field.", "The finest k-mesh has 2,592 points. The directions' energies are summed on it by tetrahedra, which have no smearing but converge more slowly with the k-mesh. The density, the spin and orbital moments and the elements' shares have a Gaussian smearing of 0.1 eV. The PAW data and the cutoff, of 528 eV, are the defaults of the DFT code.", "The remaining notes are on the crystal's structure and ground state.", "The magnetic order is undecided, since the lowest states are too close to rank with confidence. DFT often gives a metal weak moments that the real one lacks, so this one's may not be real.", "The energy above the hull isn't given."]}, "run_times": {"this_property": ["r²SCAN single point (5 atoms, 324 k-points, spin-polarised): 46 s on 4 vCPUs (Intel Xeon).", "NumPy and SciPy, dipolar sum over the spin density: 5 s on 4 vCPUs (Intel Xeon).", "r²SCAN single point with force-theorem magnetic anisotropy, continued from the converged state (5 atoms, 324 k-points, 2,592-point k-mesh for the non-self-consistent bands, spin-polarised): 4.1 min on 4 vCPUs (Intel Xeon).", "Together these used 20 vCPU-minutes."]}}